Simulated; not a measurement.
{"formula": "RbCaF3", "space_group": "Pm-3m", "property": "orbital make-up of the electronic states", "method": {"name": "r²SCAN, with Löwdin's projections of the states", "program": "our DFT code", "known_error": "In our tests on 61 crystals, our DFT code and VASP agreed within 0.05 eV on a centre and 1 point on a share nine times in ten, but another choice of orbitals often changes a share by 10 to 60% of itself, and typically moves a centre by 0.1 eV, or by 0.3 for an early metal's d and 0.7 for a metal's p."}, "notes": ["Our DFT code projects the states on free atoms' orbitals, made orthogonal by Löwdin's method, and our own script averages over energy, so counts and shares are approximate.", "A shell's centre is the mean energy of the middle 80% of its filled states, over all its element's atoms, and its marks are the means around their 10% and 90% points. Its count includes its share of the bonds, so a formally empty shell has one too.", "What a shell has below the lowest energy that is counted, as in the 2s bands of N, O and F, is left out, so its count can be short.", "Energies are from the valence-band top, and states are counted down to −12 eV, or −17 for Rb 4p. A shell may have gaps between its marks, so its centre is a mean and needn't be a level. Weight in a distant band can pull a mark far out, and the centre too.", "The shares of the highest filled and the lowest empty state are means over any states that are degenerate with them. Those within 0.3 eV can differ, since a flatter band nearby can outweigh that state.", "The empty d shell of Ca is projected on for the shares, and not for the counts.", "The d shell of Ca is wide enough to take in part of the neighbours' states, so its weight in the filled states can be too high.", "These states are calculated without spin–orbit coupling, which would split Rb 4p.", "The remaining notes are on the crystal's structure and ground state.", "The gap of a halide in r²SCAN is typically 25 to 35% too narrow, by our tests."], "caution": "Some of these results are doubtful; see the notes after them.", "values": {"filled_shells": {"Rb 4p": {"electrons_per_atom": 6.0, "centre_eV": -7.09, "lower_mark_eV": -7.2, "upper_mark_eV": -7.0}, "F 2p": {"electrons_per_atom": 5.8, "centre_eV": -0.68, "lower_mark_eV": -1.3, "upper_mark_eV": -0.2}}, "shares_within_0.3_eV_of_the_valence_band_top_percent": {"F 2p": 99, "the rest": 1}, "shares_within_0.3_eV_of_the_conduction_band_bottom_percent": {"F 2p": 1, "the rest": 99}, "shares_of_the_highest_filled_state_percent": {"F 2p": 100}, "shares_of_the_lowest_empty_state_percent": {"the rest": 100}}, "structure": {"cell": {"a": 4.45}, "sites": [["Rb", "1a", 0, 0, 0], ["Ca", "1b", 0.5, 0.5, 0.5], ["F", "3c", 0, 0.5, 0.5]], "relaxed_in": "r²SCAN", "starting_structure": "a measured one from the Crystallography Open Database"}, "ground_state": {"method": "r²SCAN", "program": "our DFT code", "energy_above_hull_meV_per_atom": 0, "magnetic_order": "none"}, "notes_on_the_results": {"notes": ["The highest energy at which Rb 4p holds most of the states is −6.96 eV, and the next band begins 5.25 eV above that.", "The rest of the states lies in shells that aren't named, such as most elements' outer s, or in no orbital, as between the atoms. At the conduction-band bottom it is so large that the named shells are a poor description. Most metals' empty p shells aren't projected on, so their neighbours' counts and shares take in part of that weight."]}, "run_times": {"this_property": ["Our DFT code, r²SCAN single point with density of states, 2 runs (5 atoms, 6×6×6 k-mesh, 13×13×13 k-mesh for the density of states): 7 s each on 4 vCPUs (AMD EPYC).", "Of these, the runs added for the analysis of the shells (methods run: r²SCAN) used 28 vCPU-seconds.", "Of these, the runs added for the analysis of the band edges (methods run: r²SCAN) used 28 vCPU-seconds.", "A calculation may also rest on runs that weren't added for it."]}}